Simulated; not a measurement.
{"material": "amorphous As₂₃Te₇₇", "family": "selector and phase-change alloys", "design": {"base": "Te", "second": "As", "second_percent": 23, "third": null, "third_percent": 0, "fourth": null, "fourth_percent": 0}, "nominal_atomic_percent": {"As": 23.0, "Te": 77.0}, "method": "One cell of this glass. A learned potential (a NEP) made a melt of about 100 atoms at 1400 K. The DFT code then cooled it on r²SCAN+rVV10's own forces, from 1200 to 300 K at 14 K/ps under 0.3 GPa, at Γ, with large-core PAW datasets, a cutoff of 300 eV, a smearing of 0.15 eV, steps of 12 fs and a loose convergence of the electrons. It then relaxed the atoms and the volume at 0 K, with its usual datasets. One cell's values scatter about the glass's. The load was chosen to bring six trial glasses near their measured densities when a learned potential cooled them. So fast a quench leaves more disorder than a real glass has, and the composition may really crystallise or unmix. The DFT code calculated the cells in r²SCAN+rVV10 at Γ, without spin. A cell counts as relaxed if no force is over 0.15 eV/Å. A learned potential proposes how the ions follow a strain or a field, and directions in which it slides are pinned. That can leave one cell's modulus a fifth too high. The moduli are Voigt's averages, an upper bound. Neighbours are counted within 0.4 Å of the sum of their covalent radii but not across four-membered rings, and their means are over the atoms. The mean bond length averages each kind of bond's median. The formation energy is from the elements' crystals, in the same build and at the same cutoff but on their own k-meshes, with no correction. The electrons' responses are plain r²SCAN's. ε∞ and the Born charges are by perturbation theory, on a shifted 2×2×2 mesh. The spectrum is the DFT code's, of independent electrons on a 2×2×2 mesh, with the empty bands raised by HSE06's shift. Tauc's line is fitted where α is 100,000 to 400,000 per cm. The index is at 1550 nm, from that spectrum alone. The index leaves out the defects' absorption, below the Tauc gap or under 0.25 eV in r²SCAN. From that cut up to the foot of the range of Tauc's fit, or to 0.2 eV above the cut if that is higher, ε₂ is capped by a curve of Tauc's form, (1 − cut/E)², which is scaled to meet the spectrum there, so that ε₂ falls to zero with no step. That shape is a choice. The cut, and the share of ε₂ that the cap keeps, are the whole glass's. A nearly gapless cell's index can be a fifth from the others'. In plain r²SCAN this cell's gap is 0.61 eV at Γ, but 0.46 eV on the spectrum's mesh, so a gap at Γ overstates its band gap.", "check_against_measurements": "None of these values has been checked against measurements.", "atoms_in_the_cell": {"As": 24, "Te": 79}, "density_g_per_cm3": 5.459, "youngs_modulus_gpa": null, "mean_coordination": 2.311, "mean_bond_length_angstrom": 2.714, "formation_energy_ev_per_atom": 0.113, "static_dielectric_constant": 27.278, "refractive_index": 4.416, "tauc_gap_ev": 0.71, "bulk_modulus_gpa": null, "shear_modulus_gpa": null, "electronic_dielectric_constant": 16.686, "hse06_gap_between_levels_at_gamma_ev": 0.859, "failures": [], "structure_relaxed_by_dft": {"cubic_cell_side_angstrom": 15.345, "positions_angstrom": {"As": [[13.174, 1.207, 11.232], [2.043, 1.442, 4.071], [3.022, 3.771, 1.983], [11.645, 2.341, 5.689], [7.844, 7.719, 10.524], [4.514, 1.138, 4.162], [15.181, 4.591, 1.127], [3.608, 3.862, 9.864], [14.051, 4.797, 14.258], [3.804, 9.079, 15.002], [11.836, 5.715, 6.866], [11.379, 4.59, 4.663], [2.252, 12.585, 0.423], [9.073, 0.777, 13.251], [3.668, 11.375, 14.12], [5.501, 12.769, 3.404], [7.329, 0.81, 6.142], [8.934, 3.451, 0.714], [5.112, 9.154, 1.807], [11.703, 14.651, 2.471], [1.531, 4.487, 8.672], [14.969, 14.546, 5.583], [4.51, 10.371, 10.449], [14.267, 12.07, 2.55]], "Te": [[14.259, 14.485, 12.381], [6.175, 10.411, 8.497], [4.475, 14.877, 2.117], [15.318, 11.23, 0.257], [4.417, 3.0, 7.442], [0.553, 10.431, 12.046], [5.716, 5.4, 6.975], [0.385, 7.549, 11.313], [11.369, 6.244, 1.141], [12.125, 12.107, 10.067], [7.216, 10.453, 0.883], [8.487, 14.17, 7.443], [12.47, 8.892, 4.528], [3.479, 10.682, 6.193], [15.121, 12.458, 7.221], [9.657, 13.437, 1.287], [10.459, 14.005, 14.081], [7.922, 0.578, 3.609], [10.91, 10.422, 2.843], [1.311, 1.099, 15.279], [5.22, 1.665, 12.658], [14.026, 6.733, 2.167], [0.516, 3.266, 12.853], [12.012, 10.522, 7.716], [1.562, 7.992, 2.782], [13.952, 0.275, 14.863], [10.335, 7.853, 11.316], [2.493, 10.819, 8.828], [13.634, 2.587, 2.075], [9.186, 3.758, 10.712], [11.044, 2.713, 14.661], [0.678, 13.993, 9.347], [13.657, 8.516, 9.018], [5.774, 12.603, 15.136], [2.446, 6.956, 8.626], [14.172, 2.634, 4.797], [11.759, 13.528, 4.853], [3.597, 11.004, 2.926], [3.015, 6.242, 1.126], [11.145, 14.829, 7.799], [14.992, 7.231, 14.058], [3.046, 1.5, 10.853], [1.723, 0.558, 6.511], [4.596, 6.454, 4.773], [2.41, 14.401, 13.818], [14.933, 10.289, 4.412], [14.603, 1.035, 8.973], [0.793, 13.751, 3.314], [2.168, 7.577, 5.783], [14.248, 6.883, 6.842], [10.778, 0.368, 10.549], [9.694, 9.325, 13.677], [9.087, 6.907, 8.334], [13.125, 10.417, 11.998], [8.706, 7.963, 2.815], [7.381, 1.43, 15.19], [10.786, 4.792, 12.732], [8.291, 5.655, 14.759], [1.915, 4.044, 4.344], [7.3, 12.159, 12.138], [14.895, 4.73, 10.538], [4.577, 4.089, 14.201], [9.328, 11.854, 4.736], [12.441, 3.468, 8.044], [9.371, 9.259, 6.901], [8.76, 2.821, 7.112], [8.524, 11.178, 9.862], [6.725, 6.182, 1.676], [5.904, 8.548, 13.543], [6.949, 5.298, 11.095], [8.76, 4.712, 5.109], [4.818, 13.254, 5.898], [7.232, 14.878, 11.607], [2.729, 5.28, 12.647], [10.457, 1.594, 2.989], [7.22, 9.444, 4.64], [4.388, 7.731, 11.328], [11.784, 8.748, 15.292], [5.477, 3.252, 2.852]]}}, "notes_on_the_results": {"why_null": "Values of youngs_modulus_gpa, bulk_modulus_gpa and shear_modulus_gpa that aren't known to be sound are left out."}, "run_times": ["melt and quench on a learned NEP in LAMMPS, and an anneal on PET-MAD-S 1.6, of which only 4 hot melts are used here, 6 runs (97 to 103 atoms): 980 to 1,269 s each on 4 vCPUs (AMD EPYC).", "r²SCAN+rVV10 dynamics in the DFT code, for one of a quench's four stages, 16 runs (97 to 103 atoms): 142 to 230 s each on one H100.", "r²SCAN+rVV10 relaxation, 4 runs (97 to 103 atoms): 447 to 720 s each on 8 vCPUs (AMD EPYC, Intel Xeon).", "r²SCAN optical spectrum and HSE06 levels in the DFT code, 4 runs (97 to 103 atoms): 155 to 479 s each on 16 vCPUs (AMD EPYC, Intel Xeon).", "r²SCAN+rVV10 elastic constants in the DFT code, with the ions' moves proposed by the learned potential PET-MAD-S 1.6, 4 runs (97 to 103 atoms): 260 to 777 s each on 16 vCPUs (AMD EPYC, Intel Xeon).", "r²SCAN response to a field in the DFT code, 3 runs (97 to 103 atoms): 25 to 26 s each on one H100.", "r²SCAN+rVV10 force constants in the DFT code, along moves proposed by the learned potential PET-MAD-S 1.6, 3 runs (97 to 103 atoms): 184 to 257 s each on 16 vCPUs (AMD EPYC, Intel Xeon)."]}